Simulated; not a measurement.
{"formula": "MnCu5Zn8", "space_group": "C2", "property": "Bader charges", "method": {"name": "r²SCAN, with Bader's analysis of the density", "program": "our DFT code", "known_error": "In our tests on over 100 crystals, our DFT code's and VASP's mean charges of an element differed by 0.01 e in the median, and by about 0.3 e at most, in perchlorates, where our DFT code's match a calculation with all the electrons."}, "notes": ["Sites are numbered by element in the order of the structure's list, and are given only where an element's atoms differ by 0.05 e or more.", "A Bader charge is not an oxidation state: in a salt it's usually smaller, and in an alloy it also counts how the atoms share the space.", "Our own script averages the atoms' charges, and gives any maximum of the density on a bond between two like atoms of a non-metal or metalloid to those atoms.", "Electrons between the atoms, as in an electride, count as an atom's unless the density has a maximum there.", "The remaining notes are on the crystal's structure and ground state.", "r²SCAN can give a metal moments that are too large, or that the real one lacks, and can choose the wrong order."], "structure": {"cell": {"a": 11.043, "b": 6.496, "c": 6.412, "beta": 124.75}, "sites": [["Mn", "2a", 0, 0, 0], ["Cu", "2b", 0, 0.2986, 0.5], ["Cu", "4c", 0.0428, 0.6607, 0.7573], ["Cu", "4c", 0.0958, 0.3389, 0.2421], ["Zn", "4c", 0.1147, 0.9514, 0.504], ["Zn", "4c", 0.1818, 0.6969, 0.2281], ["Zn", "4c", 0.1963, 0.3343, 0.9833], ["Zn", "4c", 0.211, 0.5622, 0.641]], "relaxed_in": "r²SCAN", "starting_structure": "a calculated one from the Alexandria database"}, "values": {"mean_charges_e": {"Mn": 0.63, "Cu": -0.22, "Zn": 0.06}, "charges_of_unlike_sites_e": {"Cu1": -0.14, "Cu2": -0.23, "Cu3": -0.25, "Zn1": 0.06, "Zn2": -0.02, "Zn3": 0.18, "Zn4": 0.02}, "mean_basin_volumes_Å3": {"Mn": 13.3, "Cu": 13.3, "Zn": 13.6}}, "ground_state": {"method": "r²SCAN", "program": "our DFT code", "energy_above_hull_meV_per_atom": 79, "magnetic_order": "ferromagnetic"}, "run_times": {"this_property": ["Our DFT code, r²SCAN single point with Bader charges (14 atoms, 8×8×8 k-mesh, spin-polarised): 3.0 min on 16 vCPUs (Intel Xeon)."]}}